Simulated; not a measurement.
{"formula": "Mg8RuPd2", "space_group": "Immm", "property": "plasma frequency and Fermi velocity", "method": {"name": "r²SCAN", "program": "The DFT code and BoltzTraP2 26.3.1", "known_error": "In our tests on 28 metals, its plasma frequencies missed the measured ones by 13% in the median and were mostly too high, most of all in the magnets Fe and FeSn, at 1.7 and 2.6 times the measured."}, "notes": ["BoltzTraP2 interpolated the bands from 454 irreducible k-points. The sums over the Fermi surface are at 300 K, without spin–orbit coupling. The plasma frequency is Drude's, unscreened. All electrons are taken to have one mean free path λ, which isn't calculated. Correlations that make electrons heavier are left out."], "structure": {"cell": {"a": 4.413, "b": 7.381, "c": 12.223}, "sites": [["Mg", "4g", 0, 0.3088, 0], ["Mg", "4i", 0, 0, 0.1389], ["Mg", "8l", 0, 0.2174, 0.3471], ["Ru", "2b", 0, 0.5, 0.5], ["Pd", "4j", 0.5, 0, 0.297]], "relaxed_in": "r²SCAN", "starting_structure": "a calculated one from the Alexandria database"}, "values": {"plasma_frequency_eV": 4.59, "rms_fermi_velocity_1e5_m_per_s": 5.97, "resistivity_times_mean_free_path_1e-16_ohm_m2": 15.0, "lowest_plasma_frequency_eV": 3.62, "highest_plasma_frequency_eV": 5.15, "resistivity_times_mean_free_path_along_best_axis_1e-16_ohm_m2": 11.4, "resistivity_times_mean_free_path_along_worst_axis_1e-16_ohm_m2": 23.7}, "ground_state": {"method": "r²SCAN", "program": "dft", "energy_above_hull_meV_per_atom": 53, "magnetic_order": "none"}, "notes_on_the_results": {"notes": ["The plasma frequency is 5.15 eV along a, 4.85 along b and 3.62 along c, with a root mean square of 4.59. On their own k-mesh, these sums have 0.41 states per eV and atom at the Fermi level.", "The resistivity times λ is 11.4 × 10⁻¹⁶ Ω m² along a, 14.4 along b and 23.7 along c, with a harmonic mean of 15.0."]}, "run_times": {"this_property": ["r²SCAN single point with band energies, 5 runs (11 atoms, 240 k-points): from 10 s (bands at 77 k-points) to 22 s (bands at 320 k-points) on 16 vCPUs (AMD EPYC), summing to 79 s.", "BoltzTraP2, band interpolation and Boltzmann transport, 3 runs (11 atoms, 6 bands): from 8 s (77 irreducible k-points) to 9 s (454 irreducible k-points) on 4 vCPUs, summing to 26 s.", "Together these used 23 vCPU-minutes."]}}